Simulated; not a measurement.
{"formula": "BaScPd2Ga2", "space_group": "P-3m1", "property": "orbital make-up of the electronic states", "method": {"name": "r²SCAN, with Löwdin's projections of the states", "program": "our DFT code", "known_error": "In our tests on 61 crystals, our DFT code and VASP agreed within 0.05 eV on a centre and 1 point on a share nine times in ten, but another choice of orbitals often changes a share by 10 to 60% of itself, and typically moves a centre by 0.1 eV, or by 0.3 for an early metal's d and 0.7 for a metal's p."}, "notes": ["Our DFT code projects the states on free atoms' orbitals, made orthogonal by Löwdin's method, and our own script averages over energy, so counts and shares are approximate.", "A shell's centre is the mean energy of the middle 80% of its filled states, over all its element's atoms, and its marks are the means around their 10% and 90% points. Its count includes its share of the bonds, so a formally empty shell has one too.", "Energies are from the Fermi level, and states are counted down to −12 eV, or −17 for Ba 5p, Sc 3d, Ga 4s and Ga 4p. A shell may have gaps between its marks, so its centre is a mean and needn't be a level. Weight in a distant band can pull a mark far out, and the centre too.", "Densities of states are of both spins, and are converged to about 5%, except beside narrow peaks and in dips. Those at the Fermi level are averaged over about 0.1 eV, so beside a steep edge they take in its tail.", "The rest of the states lies in shells that aren't named, such as most elements' outer s, or in no orbital, as between the atoms. Most metals' empty p shells aren't projected on, so their neighbours' counts and shares take in part of that weight.", "The empty d shell of Ba is projected on for the shares, and not for the counts.", "The d shells of Ba and Sc are wide enough to take in part of the neighbours' states, so their weight in the filled states and at the Fermi level can be too high.", "These states are calculated without spin–orbit coupling, which would split Ba 5p."], "values": {"filled_shells": {"Ba 5p": {"electrons_per_atom": 6.0, "centre_eV": -13.77, "lower_mark_eV": -14.0, "upper_mark_eV": -13.5}, "Sc 3d": {"electrons_per_atom": 1.7, "centre_eV": -2.17, "lower_mark_eV": -5.9, "upper_mark_eV": -0.2}, "Pd 4d": {"electrons_per_atom": 9.3, "centre_eV": -3.32, "lower_mark_eV": -4.4, "upper_mark_eV": -2.3}, "Ga 4s": {"electrons_per_atom": 1.4, "centre_eV": -6.27, "lower_mark_eV": -7.9, "upper_mark_eV": -1.8}, "Ga 4p": {"electrons_per_atom": 2.5, "centre_eV": -2.22, "lower_mark_eV": -5.0, "upper_mark_eV": -0.2}}, "states_at_the_fermi_level_per_eV_per_atom": 0.7, "mean_states_per_eV_per_atom_in_ranges_from_the_fermi_level": {"−1.5 to 0 eV": 0.5, "−0.3 to 0 eV": 0.74, "0 to 0.3 eV": 0.87, "0 to 1.5 eV": 0.59}, "shares_at_the_fermi_level_percent": {"Ga 4p": 46, "Sc 3d": 22, "Ba 5d": 12, "Pd 4d": 11, "Ga 4s": 1, "the rest": 7}, "states_at_the_fermi_level_per_eV_per_atom_of_its_element": {"Ba 5d": 0.5, "Sc 3d": 0.94, "Pd 4d": 0.23, "Ga 4s": 0.031, "Ga 4p": 0.97}}, "structure": {"cell": {"a": 4.471, "c": 7.681}, "sites": [["Ba", "1a", 0, 0, 0], ["Sc", "1b", 0, 0, 0.5], ["Pd", "2d", "1/3", "2/3", 0.3257], ["Ga", "2d", "1/3", "2/3", 0.6796]], "relaxed_in": "r²SCAN", "starting_structure": "a calculated one from the Alexandria database"}, "ground_state": {"method": "r²SCAN", "program": "our DFT code", "energy_above_hull_meV_per_atom": 5, "magnetic_order": "none"}, "notes_on_the_results": {"notes": ["Within 1.5 eV of the Fermi level the density of states, per eV and atom and averaged over about 0.1 eV, is highest (0.96) at +0.20 eV. It stays above half of that from −0.58 to +0.42 eV. Within 1.5 eV of the Fermi level it is lowest (0.35) at −1.25 eV."]}, "run_times": {"this_property": ["Our DFT code, r²SCAN single point with density of states, 2 runs (6 atoms, 405 k-points, 2,601-point k-mesh for the density of states): 14 to 15 s each on 16 vCPUs (AMD EPYC).", "Of these, the runs added for the analysis of the shells (methods run: r²SCAN) used 4.0 vCPU-minutes.", "Of these, the runs added for the analysis of the Fermi level (methods run: r²SCAN) used 3.7 vCPU-minutes.", "A calculation may also rest on runs that weren't added for it."]}}